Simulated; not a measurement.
{"layers_of": "NH", "formula": "HN", "series": "Only the coverage changes.", "face": "Co(0001)", "about": "Part of a network of reactions for the thermal atomic layer deposition of Co on itself. The slab was cut from the crystal at rev-vdW-DF2's lattice (a = 2.478, c = 4.003 Å), and is 6.0 Å thick, with its lowest 50% of atoms held. It's a magnet in rev-vdW-DF2, with up to 1.7 μB on an atom, and the learned potentials that proposed its structures take no spin. In rev-vdW-DF2's tests of this slab with Cl, CO and an adatom, a finer k-mesh than the energies' moved an energy of adsorption by up to 0.02 eV (1.2%), a wider cell (where the site was the same) by 0.01 eV (0.7%), and more held layers by 0.02 eV (0.9%), where the percentages are of those energies' mean size. r²SCAN+rVV10 makes the clean slab a stronger magnet than rev-vdW-DF2 does (1.80 μB an atom against 1.67), and can stand apart on it: counted from CH₄ and H₂, it puts a C atom 0.67 eV higher, against at most 0.13 on the pure metals without spin.", "method": "Plane-wave PAW DFT in our DFT code. rev-vdW-DF2 made the structures and vibrations, from starts that learned potentials proposed, and r²SCAN+rVV10, optB88-vdW and RPBE are single points on those structures. optB88-vdW is close kin to rev-vdW-DF2, so their agreement shows little. RPBE has no dispersion, so it binds large fragments too weakly, to the slab and to each other. A star marks what is adsorbed. Energies are electronic, with no zero-point energy unless they say so. PET-MAD ran with D3 dispersion. The slab is Co64, with its lowest 32 atoms held, in a cell of 0.85 nm² by 22.5 Å, with a dipole correction. Its k-mesh is 2×2 shifted for structures and 3×3 shifted for energies, which are extrapolated from a Gaussian smearing of 0.2 eV. Each energy had a search for lower electronic states. rev-vdW-DF2's also tested for a magnet, and the other methods have spin only where it found one. Each layer is the lowest that was found with every copy whole and touching the slab, and with no atom of the slab over about 1.8 Å from its site. It has to repeat with the cell, so an order that doesn't fit is missed. Copies may not come within bonding distance, of about 1.25 single bonds, except by metal, Si or B atoms, or as bare P. Nothing here tests a layer against breaking up, or against a compound of the film.", "known_errors": ["Against 9 binding energies of H, O and small molecules on Ru, Rh and Ir, derived from measurements, the mean absolute error was 0.33 eV (29% of the mean size) in rev-vdW-DF2, 0.49 (43%) in r²SCAN+rVV10, 0.33 (29%) in optB88-vdW and 0.29 (25%) in RPBE. In rev-vdW-DF2, all of them were too strong. RPBE's error is mostly that of NH₃ and two alkanes, which it binds too weakly or not at all. In rev-vdW-DF2, 7 differences between them of over 0.2 eV (0.61 on average) were 25% off, and 100% had the right sign. So rev-vdW-DF2 missed our pass mark (0.2 eV and 25%, with differences under 50% off and 85% right in sign). Trends between faces are barely tested. No measured case had a halogen, a precursor or a large ligand, or was on Mo or a compound.", "Against the 7 densest layers seen in vacuum on Ru and Rh, the mean absolute error was 0.10 of a layer (17% of the mean size) in rev-vdW-DF2, 0.14 (23%) in r²SCAN+rVV10, 0.10 (17%) in optB88-vdW and 0.08 (14%) in RPBE. Ours end where one more molecule binds by under 30 kT, partly at assumed temperatures, and Cl's and Br's were 56% and 31% too dense in rev-vdW-DF2, though slow sticking may limit the measured ones. Against 2 measured falls of binding with coverage on Ru, the mean absolute error was 0.18 eV (41% of the mean size) in rev-vdW-DF2, 0.15 (34%) in r²SCAN+rVV10, 0.18 (40%) in optB88-vdW and 0.07 (16%) in RPBE. So rev-vdW-DF2 met our pass mark (20% in the layers, and 0.2 eV and 50% in the falls). No measured case was of a large ligand, or on Mo or a compound.", "For 42 random fragments and faces, a search twice as long from another seed differed by 0.010 eV a copy on average over 216 counts (4% of their mean change with coverage), and 0.24 at worst, where no atom of the slab had moved by over 0.8 Å. Where one had, it was 0.037 eV a copy on average over 69 counts (11% of their mean change with coverage), and 0.23 at worst.", "In 54 random cases with no spin in the narrower cells, VASP's r²SCAN+rVV10 gave the changes in a copy's mean energy with coverage within 0.011 eV of this program's on average (2.4% of their mean size), and 0.05 eV at worst."], "search": "At each count the learned potential PET-MAD began 64 to 96 relaxations, of ordered and random arrangements and of changes to the lowest. Another learned potential also ranked the lowest, with short anneals. DFT relaxed up to 4 of each count, and a lower one may exist.", "reaction": "NH3(g) → NH* + H2(g)", "how_to_read": "A further copy's energy is the mean for those added since the row before. Structures have z from the clean slab's highest atom. Distances between copies leave out H. Only the last listed copy vibrates, with everything else still, and it needn't be a typical one.", "clean_face_in_rev-vdW-DF2": {"sides_Å": [[9.91, 0.0], [-4.96, 8.58]], "repeats_of_its_smallest_cell": 16, "work_function_eV": 5.21, "highest_atoms_Å": "Co 0.00 1.43 -1.94; Co -1.24 3.57 -1.94; Co -2.48 5.72 -1.94; Co -3.72 7.87 -1.94; Co 2.48 1.43 -1.94; Co 1.24 3.57 -1.94; Co 0.00 5.72 -1.94; Co -1.24 7.87 -1.94; Co 4.96 1.43 -1.94; Co 3.72 3.57 -1.94; Co 2.48 5.72 -1.94; Co 1.24 7.87 -1.94; Co 7.44 1.43 -1.94; Co 6.20 3.58 -1.94; Co 4.96 5.72 -1.94; Co 3.72 7.87 -1.94; Co 1.24 0.71 0.00; Co 0.00 2.86 0.00; Co -1.24 5.01 0.00; Co -2.48 7.15 0.00; Co 3.72 0.72 0.00; Co 2.47 2.86 0.00; Co 1.24 5.01 0.00; Co 0.00 7.15 0.00; Co 6.19 0.71 0.00; Co 4.95 2.86 0.00; Co 3.72 5.01 0.00; Co 2.48 7.15 0.00; Co 8.67 0.71 0.00; Co 7.43 2.86 0.00; Co 6.19 5.01 0.00; Co 4.95 7.15 0.00"}, "layers": [{"copies": 1, "per_nm²": 1.2, "each_further_copy_eV": {"rev-vdW-DF2": -0.36, "r²SCAN+rVV10": -0.19, "optB88-vdW": -0.36, "RPBE": 0.23, "range": "0.59 eV, 207% of their mean size (0.17 eV without RPBE)", "signs": "differ, but only by RPBE's"}, "in_rev-vdW-DF2": {"copies_by_their_bonds": {"N to 3 Co": 1}, "bonds_to_the_slab_Å": {"N–Co": "1.85 to 1.86"}, "mean_bader_charge_e": -0.68, "work_function_eV": 4.87, "moment_of_the_cell_μB": {"clean": 106.89, "with_it": 105.55}, "largest_move_of_a_slab_atom_Å": 0.1, "the_last_copy's_wavenumbers_cm-1": "393 402 531 674 678 3358", "structure_Å": "N -1.24 3.58 1.18; H -1.25 3.58 2.21"}}, {"copies": 4, "per_nm²": 4.7, "each_further_copy_eV": {"rev-vdW-DF2": -0.34, "r²SCAN+rVV10": -0.15, "optB88-vdW": -0.34, "RPBE": 0.31, "range": "0.65 eV, 228% of their mean size (0.19 eV without RPBE)", "signs": "differ, but only by RPBE's"}, "mean_of_all_copies_eV": {"rev-vdW-DF2": -0.34, "r²SCAN+rVV10": -0.16, "optB88-vdW": -0.35, "RPBE": 0.29}, "in_rev-vdW-DF2": {"copies_by_their_bonds": {"N to 3 Co": 4}, "bonds_to_the_slab_Å": {"N–Co": "1.84 to 1.85"}, "to_the_nearest_other_copy_Å": "4.96", "mean_bader_charge_e": -0.7, "work_function_eV": 3.85, "moment_of_the_cell_μB": {"clean": 106.89, "with_it": 100.47}, "largest_move_of_a_slab_atom_Å": 0.08, "the_last_copy's_wavenumbers_cm-1": "410 416 538 663 680 3365", "structure_Å": "N 1.23 3.58 1.14; H 1.23 3.58 2.17; N 6.19 3.58 1.14; H 6.19 3.58 2.17; N 3.71 7.87 1.14; H 3.71 7.87 2.17; N -1.24 7.87 1.14; H -1.25 7.87 2.17"}}, {"copies": 6, "per_nm²": 7.1, "each_further_copy_eV": {"rev-vdW-DF2": -0.14, "r²SCAN+rVV10": 0.2, "optB88-vdW": -0.14, "RPBE": 0.44, "range": "0.58 eV, 252% of their mean size (0.34 eV without RPBE)", "signs": "differ"}, "mean_of_all_copies_eV": {"rev-vdW-DF2": -0.28, "r²SCAN+rVV10": -0.04, "optB88-vdW": -0.28, "RPBE": 0.34}, "in_rev-vdW-DF2": {"copies_by_their_bonds": {"N to 3 Co": 6}, "bonds_to_the_slab_Å": {"N–Co": "1.83 to 1.85"}, "to_the_nearest_other_copy_Å": "2.91 to 2.95", "mean_bader_charge_e": -0.67, "work_function_eV": 3.27, "moment_of_the_cell_μB": {"clean": 106.89, "with_it": 97.74}, "largest_move_of_a_slab_atom_Å": 0.14, "the_last_copy's_wavenumbers_cm-1": "415 426 552 676 737 3350", "structure_Å": "N 0.00 8.58 1.30; H 0.00 8.59 2.33; N 0.00 5.64 1.17; H 0.00 5.59 2.20; N 4.96 8.58 1.30; H 4.96 8.59 2.33; N 7.44 1.52 1.20; H 7.43 1.58 2.23; N 2.48 1.52 1.20; H 2.48 1.58 2.23; N 4.96 5.64 1.17; H 4.96 5.58 2.20"}}, {"copies": 8, "per_nm²": 9.4, "each_further_copy_eV": {"rev-vdW-DF2": -0.09, "r²SCAN+rVV10": 0.16, "optB88-vdW": -0.08, "RPBE": 0.54, "range": "0.63 eV, 290% of their mean size (0.25 eV without RPBE)", "signs": "differ"}, "mean_of_all_copies_eV": {"rev-vdW-DF2": -0.23, "r²SCAN+rVV10": 0.01, "optB88-vdW": -0.23, "RPBE": 0.39}, "in_rev-vdW-DF2": {"copies_by_their_bonds": {"N to 3 Co": 8}, "bonds_to_the_slab_Å": {"N–Co": "1.83"}, "to_the_nearest_other_copy_Å": "2.86", "mean_bader_charge_e": -0.66, "work_function_eV": 2.79, "moment_of_the_cell_μB": {"clean": 106.89, "with_it": 95.35}, "largest_move_of_a_slab_atom_Å": 0.12, "the_last_copy's_wavenumbers_cm-1": "465 465 614 794 796 3294", "structure_Å": "N 0.00 8.58 1.27; H 0.00 8.59 2.30; N 7.43 4.29 1.27; H 7.43 4.29 2.30; N 0.00 5.72 1.23; H 0.00 5.72 2.26; N 4.96 8.58 1.27; H 4.96 8.58 2.30; N 2.48 4.29 1.27; H 2.48 4.29 2.30; N 7.43 1.43 1.23; H 7.44 1.43 2.26; N 2.48 1.43 1.23; H 2.48 1.43 2.26; N 4.96 5.72 1.23; H 4.96 5.72 2.26"}}, {"copies": 9, "per_nm²": 10.6, "each_further_copy_eV": {"rev-vdW-DF2": 1.15, "r²SCAN+rVV10": 1.27, "optB88-vdW": 1.14, "RPBE": 1.97, "range": "0.83 eV, 60% of their mean size (0.13 eV without RPBE)", "signs": "agree"}, "mean_of_all_copies_eV": {"rev-vdW-DF2": -0.08, "r²SCAN+rVV10": 0.15, "optB88-vdW": -0.08, "RPBE": 0.56}, "in_rev-vdW-DF2": {"copies_by_their_bonds": {"N to 3 Co": 9}, "bonds_to_the_slab_Å": {"N–Co": "1.80 to 1.85"}, "to_the_nearest_other_copy_Å": "2.60 to 2.88", "mean_bader_charge_e": -0.65, "work_function_eV": 2.7, "moment_of_the_cell_μB": {"clean": 106.89, "with_it": 92.04}, "largest_move_of_a_slab_atom_Å": 0.38, "the_last_copy's_wavenumbers_cm-1": "455 502 608 770 807 3281", "structure_Å": "N 2.62 0.05 1.28; H 2.78 0.05 2.29; N 4.73 8.57 1.27; H 4.62 8.51 2.29; N -1.15 6.33 1.27; H -1.13 6.28 2.29; N 6.19 2.13 1.25; H 6.21 2.13 2.28; N 5.05 5.77 1.21; H 5.08 5.73 2.23; N 1.32 7.84 1.21; H 1.36 7.83 2.24; N 1.20 2.37 1.27; H 1.21 2.49 2.29; N -1.30 3.58 1.18; H -1.30 3.60 2.21; N 3.69 3.53 1.21; H 3.70 3.50 2.23"}}, {"copies": 10, "per_nm²": 11.8, "each_further_copy_eV": {"rev-vdW-DF2": 0.77, "r²SCAN+rVV10": 1.06, "optB88-vdW": 0.78, "RPBE": 1.49, "range": "0.72 eV, 70% of their mean size (0.29 eV without RPBE)", "signs": "agree"}, "mean_of_all_copies_eV": {"rev-vdW-DF2": 0.01, "r²SCAN+rVV10": 0.24, "optB88-vdW": 0.01, "RPBE": 0.66}, "in_rev-vdW-DF2": {"copies_by_their_bonds": {"N to 3 Co": 10}, "bonds_to_the_slab_Å": {"N–Co": "1.79 to 1.85"}, "to_the_nearest_other_copy_Å": "2.54 to 2.89", "mean_bader_charge_e": -0.64, "work_function_eV": 2.58, "moment_of_the_cell_μB": {"clean": 106.89, "with_it": 90.33}, "largest_move_of_a_slab_atom_Å": 0.4, "the_last_copy's_wavenumbers_cm-1": "436 504 622 742 795 3284", "structure_Å": "N 2.56 1.39 1.21; H 2.55 1.39 2.23; N 2.18 4.21 1.25; H 2.07 4.16 2.28; N 4.96 4.21 1.30; H 5.05 4.16 2.33; N 3.55 6.54 1.32; H 3.40 6.62 2.34; N 6.27 2.03 1.22; H 6.28 1.98 2.25; N -0.08 0.30 1.25; H -0.09 0.42 2.28; N -3.64 6.48 1.30; H -3.55 6.42 2.33; N 1.20 7.89 1.14; H 1.18 7.91 2.17; N -1.17 3.54 1.21; H -1.14 3.52 2.24; N -1.10 6.43 1.22; H -1.06 6.45 2.25"}}, {"copies": 12, "per_nm²": 14.1, "each_further_copy_eV": {"rev-vdW-DF2": 0.95, "r²SCAN+rVV10": 1.03, "optB88-vdW": 1.0, "RPBE": 1.82, "range": "0.87 eV, 73% of their mean size (0.08 eV without RPBE)", "signs": "agree"}, "mean_of_all_copies_eV": {"rev-vdW-DF2": 0.17, "r²SCAN+rVV10": 0.37, "optB88-vdW": 0.18, "RPBE": 0.85}, "in_rev-vdW-DF2": {"copies_by_their_bonds": {"N to 3 Co": 12}, "bonds_to_the_slab_Å": {"N–Co": "1.79 to 1.84"}, "to_the_nearest_other_copy_Å": "2.41 to 2.70", "mean_bader_charge_e": -0.61, "work_function_eV": 2.31, "moment_of_the_cell_μB": {"clean": 106.89, "with_it": 87.11}, "largest_move_of_a_slab_atom_Å": 0.28, "the_last_copy's_wavenumbers_cm-1": "511 572 610 763 858 3224", "structure_Å": "N -1.08 3.67 1.17; H -1.04 3.70 2.20; N 1.09 2.06 1.22; H 1.02 2.02 2.25; N 1.32 6.45 1.24; H 1.40 6.44 2.27; N 3.80 2.15 1.24; H 3.88 2.15 2.27; N 4.94 5.68 1.19; H 4.92 5.64 2.22; N -1.39 6.35 1.22; H -1.46 6.31 2.25; N 2.52 4.36 1.24; H 2.56 4.43 2.27; N -3.56 7.97 1.17; H -3.52 7.99 2.20; N 7.42 1.39 1.19; H 7.40 1.34 2.22; N 6.15 3.59 1.19; H 6.10 3.60 2.22; N 5.00 0.07 1.24; H 5.03 0.14 2.27; N 3.67 7.88 1.19; H 3.62 7.89 2.22"}}, {"copies": 13, "per_nm²": 15.3, "each_further_copy_eV": {"rev-vdW-DF2": 1.45, "r²SCAN+rVV10": 1.14, "optB88-vdW": 1.51, "RPBE": 2.31, "range": "1.17 eV, 73% of their mean size (0.37 eV without RPBE)", "signs": "agree"}, "mean_of_all_copies_eV": {"rev-vdW-DF2": 0.26, "r²SCAN+rVV10": 0.43, "optB88-vdW": 0.28, "RPBE": 0.96}, "in_rev-vdW-DF2": {"copies_by_their_bonds": {"N to 3 Co": 13}, "bonds_to_the_slab_Å": {"N–Co": "1.77 to 1.82"}, "to_the_nearest_other_copy_Å": "2.42 to 2.64", "mean_bader_charge_e": -0.6, "work_function_eV": 2.17, "moment_of_the_cell_μB": {"clean": 106.89, "with_it": 86.64}, "largest_move_of_a_slab_atom_Å": 0.35, "the_last_copy's_wavenumbers_cm-1": "564 579 614 829 872 3208", "structure_Å": "N -0.14 4.22 1.24; H -0.27 4.14 2.26; N -3.72 7.87 1.27; H -3.72 7.87 2.31; N 4.84 5.63 1.20; H 4.80 5.57 2.23; N 1.24 6.60 1.24; H 1.24 6.75 2.26; N 7.40 1.45 1.17; H 7.37 1.47 2.20; N -0.03 1.58 1.20; H -0.06 1.64 2.23; N 4.98 1.45 1.17; H 5.00 1.46 2.20; N 2.61 4.22 1.24; H 2.75 4.14 2.26; N 3.58 7.82 1.20; H 3.51 7.81 2.23; N 2.50 1.58 1.20; H 2.53 1.64 2.23; N -1.11 7.82 1.20; H -1.03 7.82 2.23; N 6.19 3.55 1.17; H 6.19 3.52 2.20; N -2.37 5.63 1.20; H -2.33 5.57 2.23"}}, {"copies": 14, "per_nm²": 16.5, "each_further_copy_eV": {"rev-vdW-DF2": 2.33, "r²SCAN+rVV10": 2.47, "optB88-vdW": 2.43, "RPBE": 3.31, "range": "0.98 eV, 37% of their mean size (0.14 eV without RPBE)", "signs": "agree"}, "mean_of_all_copies_eV": {"rev-vdW-DF2": 0.41, "r²SCAN+rVV10": 0.58, "optB88-vdW": 0.43, "RPBE": 1.13}, "in_rev-vdW-DF2": {"copies_by_their_bonds": {"N to 3 Co": 14}, "bonds_to_the_slab_Å": {"N–Co": "1.76 to 1.80"}, "to_the_nearest_other_copy_Å": "2.36 to 2.70", "mean_bader_charge_e": -0.58, "work_function_eV": 2.03, "moment_of_the_cell_μB": {"clean": 106.89, "with_it": 85.18}, "largest_move_of_a_slab_atom_Å": 0.23, "the_last_copy's_wavenumbers_cm-1": "603 604 627 880 891 3184", "structure_Å": "N -3.62 7.86 1.20; H -3.57 7.86 2.23; N -1.26 3.59 1.22; H -1.27 3.59 2.26; N 7.29 1.35 1.17; H 7.25 1.32 2.21; N -2.44 5.81 1.20; H -2.41 5.86 2.23; N 3.61 7.86 1.20; H 3.57 7.86 2.23; N 3.77 3.49 1.20; H 3.80 3.45 2.23; N 0.00 5.89 1.17; H 0.00 5.93 2.21; N 6.14 3.49 1.20; H 6.11 3.45 2.23; N 0.00 1.40 1.22; H 0.00 1.39 2.26; N 2.43 5.81 1.20; H 2.41 5.86 2.23; N 4.95 5.72 1.27; H 4.95 5.72 2.31; N 2.62 1.35 1.17; H 2.66 1.32 2.21; N 0.00 8.58 1.19; H 0.00 8.58 2.22; N 1.26 3.59 1.22; H 1.27 3.59 2.26"}}, {"copies": 16, "per_nm²": 18.8, "each_further_copy_eV": {"rev-vdW-DF2": 2.37, "r²SCAN+rVV10": 2.19, "optB88-vdW": 2.41, "RPBE": 3.33, "range": "1.14 eV, 44% of their mean size (0.22 eV without RPBE)", "signs": "agree"}, "mean_of_all_copies_eV": {"rev-vdW-DF2": 0.66, "r²SCAN+rVV10": 0.78, "optB88-vdW": 0.68, "RPBE": 1.4}, "in_rev-vdW-DF2": {"copies_by_their_bonds": {"N to 3 Co": 16}, "bonds_to_the_slab_Å": {"N–Co": "1.77"}, "to_the_nearest_other_copy_Å": "2.48", "mean_bader_charge_e": -0.57, "work_function_eV": 1.86, "moment_of_the_cell_μB": {"clean": 106.89, "with_it": 79.99}, "largest_move_of_a_slab_atom_Å": 0.16, "the_last_copy's_wavenumbers_cm-1": "621 645 645 904 906 3170", "structure_Å": "N -1.24 2.15 1.20; H -1.24 2.15 2.24; N 3.71 6.44 1.20; H 3.71 6.44 2.24; N 2.48 4.29 1.20; H 2.47 4.29 2.24; N -1.24 6.44 1.20; H -1.24 6.44 2.24; N 4.95 8.59 1.20; H 4.95 8.59 2.24; N 4.95 4.29 1.20; H 4.95 4.30 2.24; N 6.19 2.15 1.20; H 6.19 2.15 2.24; N -2.48 8.59 1.20; H -2.48 8.59 2.24; N 2.47 8.59 1.20; H 2.48 8.59 2.24; N 1.24 6.44 1.20; H 1.24 6.44 2.24; N -2.48 4.29 1.20; H -2.48 4.29 2.24; N 4.95 0.00 1.20; H 4.95 0.00 2.24; N 3.71 2.15 1.20; H 3.71 2.15 2.24; N 1.24 2.15 1.20; H 1.24 2.15 2.24; N 6.19 6.44 1.20; H 6.19 6.44 2.24; N 0.00 4.29 1.20; H 0.00 4.29 2.24"}}], "denser_layers": "With 17 copies PET-MAD's relaxations left no such layer: two copies came within bonding distance (32 starts). DFT didn't try that count. So the last row is where the search ended, and a real layer may saturate before or after it.", "unevenness": "In rev-vdW-DF2 these counts lie above patches of a thinner and a denser layer: 9 (0.19 eV a cell). Either the copies gather into islands, or the cell or the search missed a lower arrangement.", "whether_the_methods_agree_on_further_copies": {"margin_eV": 0.05, "on_each_member's_sign": {"agree": 6, "disagree": 4}, "on_each_pair's_order": {"agree": 40, "disagree": 1, "too_close_to_tell": 4}}, "doubts": ["Some of these results are doubtful; see the notes after them."], "notes_on_the_results": {"doubts": ["The layer of 4 changes the cell's moment by -6.4 μB in rev-vdW-DF2, but by -0.2 in r²SCAN+rVV10, so their magnetic states may differ.", "The layer of 6 changes the cell's moment by -9.2 μB in rev-vdW-DF2, but by -4.2 in r²SCAN+rVV10, so their magnetic states may differ.", "The layer of 8 changes the cell's moment by -11.5 μB in rev-vdW-DF2, but by -7.9 in r²SCAN+rVV10, so their magnetic states may differ.", "The layer of 9 changes the cell's moment by -14.8 μB in rev-vdW-DF2, but by -8.3 in r²SCAN+rVV10, so their magnetic states may differ.", "The layer of 10 changes the cell's moment by -16.6 μB in rev-vdW-DF2, but by -10.6 in r²SCAN+rVV10, so their magnetic states may differ.", "The layer of 12 changes the cell's moment by -19.8 μB in rev-vdW-DF2, but by -14.0 in r²SCAN+rVV10, so their magnetic states may differ.", "The layer of 13 changes the cell's moment by -20.2 μB in rev-vdW-DF2, but by -15.6 in r²SCAN+rVV10, so their magnetic states may differ.", "The layer of 14 changes the cell's moment by -21.7 μB in rev-vdW-DF2, but by -18.0 in r²SCAN+rVV10, so their magnetic states may differ.", "The layer of 16 changes the cell's moment by -26.9 μB in rev-vdW-DF2, but by -22.2 in r²SCAN+rVV10, so their magnetic states may differ."]}, "run_times": ["a search for a fragment's layers with the learned potential PET-MAD (104 atoms): 1,542 s on 16 vCPUs (AMD EPYC).", "anneals by molecular dynamics, and relaxations with a learned potential, and not DFT, 10 runs (66 to 96 atoms): 82 to 173 s each on one shared H100.", "relaxations with a learned potential, and not DFT, 10 runs (66 to 96 atoms): 1 to 2 s each on one shared H100.", "rev-vdW-DF2 relaxation of a slab in our DFT code, 36 runs (64 to 96 atoms): 82 to 484 s each on 16 vCPUs (AMD EPYC, Intel Xeon).", "rev-vdW-DF2 single point on a slab in our DFT code, with a search for lower electronic states, 12 runs (64 to 96 atoms): 138 to 700 s each on 16 vCPUs (AMD EPYC, Intel Xeon).", "r²SCAN+rVV10 single point on a slab in our DFT code, with a search for lower electronic states, 11 runs (64 to 96 atoms): 241 to 1,710 s each on 16 vCPUs (AMD EPYC, Intel Xeon).", "optB88-vdW single point on a slab in our DFT code, with a search for lower electronic states, 11 runs (64 to 96 atoms): 160 to 949 s each on 16 vCPUs (AMD EPYC, Intel Xeon).", "RPBE single point on a slab in our DFT code, with a search for lower electronic states, 11 runs (64 to 96 atoms): 124 to 335 s each on 16 vCPUs (AMD EPYC, Intel Xeon).", "rev-vdW-DF2 force constants of an adsorbate by finite differences in our DFT code, 10 runs (66 to 96 atoms): 207 to 1,001 s each on 16 vCPUs (AMD EPYC, Intel Xeon)."]}